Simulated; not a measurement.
{"formula": "PbGaBrCl2", "space_group": "P2_1/m", "property": "spin–orbit splittings at the band edges", "method": {"name": "r²SCAN with spin–orbit coupling", "program": "dft", "known_error": "In our tests on 11 semiconductors with no atom heavier than tellurium, r²SCAN's split-off energies were typically 5% under the measured ones (in Carrier and Wei, arXiv:cond-mat/0403409), while its gaps are usually too narrow, and its spin splittings have had only one test against measurement (Sakano et al., arXiv:1205.3005)."}, "notes": ["The bands, and so the gap, were made self-consistent with spin–orbit coupling, with no atom moved.", "The crystal has an inversion, which with time reversal keeps every level twofold, so no band's spins are split.", "The ground state's gap with the coupling is from another run, whose band edges were sought in another way.", "Coordinates of k are in the reciprocal axes of the conventional cell.", "The remaining notes are on the crystal's structure and ground state.", "Without spin–orbit coupling, the gap in r²SCAN+rVV10 of a halide of Tl or Pb is typically about 10% too narrow.", "With spin–orbit coupling a gap in r²SCAN+rVV10 is usually too narrow, so it needn't be nearer the real one than the gap without."], "values": {"r²SCAN_gap_without_the_coupling_eV": 3.23, "r²SCAN_gap_with_the_coupling_eV": 2.65, "valence_top_at": "Γ", "conduction_bottom_at": "zone-boundary point k = (0, 0, 0.5)", "valence_spin_splitting_meV": 0, "valence_spin_splitting_coefficient_α_eV_Å": 0, "conduction_spin_splitting_meV": 0, "conduction_spin_splitting_coefficient_α_eV_Å": 0}, "structure": {"cell": {"a": 7.829, "b": 4.385, "c": 9.743, "beta": 104}, "sites": [["Pb", "2e", 0.2556, 0.25, 0.0553], ["Ga", "2e", 0.7359, 0.25, 0.497], ["Br", "2e", 0.6724, 0.25, 0.1394], ["Cl", "2e", 0.3851, 0.25, 0.3787], ["Cl", "2e", 0.9292, 0.25, 0.8414]], "relaxed_in": "r²SCAN+rVV10", "starting_structure": "a calculated one from the Alexandria database"}, "ground_state": {"method": "r²SCAN+rVV10", "program": "dft", "energy_above_hull_meV_per_atom": 133, "magnetic_order": "none"}, "notes_on_the_results": {"notes": ["Without the coupling, neither edge is a threefold level that lies clear of the other bands, so no split-off energy is given."]}, "run_times": {"this_property": ["r²SCAN single point, 2 runs (10 atoms): 14 s (32 k-points) and 24 s (120 k-points) on 4 vCPUs (Intel Xeon).", "r²SCAN single point with band energies (10 atoms, 32 k-points, bands at 89 k-points): 11 s on 16 vCPUs (Intel Xeon).", "r²SCAN single point with band energies (10 atoms, 32 k-points, bands at 26 k-points): 14 s on 4 vCPUs (Intel Xeon).", "r²SCAN+SOC single point with band energies (10 atoms, 32 k-points, with a search for the band edges over many further k-points): 11 s on 16 vCPUs (Intel Xeon).", "Together these used 9.3 vCPU-minutes."]}}